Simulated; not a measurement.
{"material": "amorphous Sc₀.₇Zr₀.₃O₁.₆₅ on 4H-SiC", "family": "amorphous insulators on GaN and silicon carbide", "design": {"channel": "4H-SiC", "host": "Sc", "guest": "Zr", "share": 0.3, "nitrogen": 0}, "what": "one cell of amorphous Sc₀.₇Zr₀.₃O₁.₆₅", "formula": "Sc28Zr12O66", "method": "Quenched from the melt with the learned potential PET-MAD, which also gave the vibrations, and relaxed with its cell in r²SCAN (our DFT code). The gap with vibrations is from one snapshot, so its difference from the gap at rest is noisy. A gap is at Γ. It passes over one filled level for every 20 anions, and up to as many empty ones that are spread over fewer than ten atoms. The optical permittivity is from r²SCAN in VASP.", "check_against_measurements": {"summary": "Barriers for holes were compared with 18 photoemission values from three groups, mostly of simple oxides on GaN. A change of insulator within one group's values was 0.63 eV off, against 1.03 eV for predicting no change, but among the metal oxides alone it was hardly better than predicting no change. Barriers for electrons failed the same check (1.6 eV off, no better than no change), and oxynitrides, the interface's own dipole and the other properties are unchecked.", "properties": {"barrier for holes": {"bar": "missed, with an error in a change of 0.63 eV, where 0.5 was allowed and predicting no change gives 1.03", "least_change_taken_as_resolved": "0.65 eV"}}, "failed": {"barrier for electrons": "an error in a change of 1.63 eV, against a bar of 0.50 and 1.60 for predicting no change"}}, "known_limit": "Against 12 measured cases on GaN and SiC, ten of this method's conduction edges were within about 0.8 eV, as often high as low. MgO's was about 3 eV too low, and that of an oxide of Al and Ti 1.5 eV too high. So a change in the barrier for electrons between insulators was no better than predicting none.", "caveats": ["By our own rule, a cell is partly crystallised if its cations' strongest Bragg peak is over half a perfect crystal's. Glassy ones have 0.15 to 0.4 of it, and some lie between.", "The hybrid's gaps of these glasses can miss those of real films by about 2 eV either way. Silica's is 9.9 eV against a measured 8.9 (Afanas'ev and Stesmans, 2000), and MgO's barriers on GaN are 2.3 eV for holes and 0.1 for electrons, against a measured 1.2 and 2.8 (Supardan and colleagues, 2019)."], "quench_ps": 13.8, "partly_crystallised": false, "density_g_cm3": 4.173, "optical_permittivity_zz": 4.25, "gap_ev": {"r2scan": 4.28, "hse06": 5.391, "dielectric_dependent_pbe0": 6.016, "dielectric_dependent_pbe0_with_vibrations": 5.614}, "cations": {"Sc": {"anions_around": 6.036, "median_bond_angstrom": 2.116}, "Zr": {"anions_around": 6.167, "median_bond_angstrom": 2.103}}, "largest_force_left_ev_angstrom": 0.036, "structure_from_learned_potential": {"lattice_angstrom": [[11.14, 0.0, 0.0], [0.0, 11.14, 0.0], [0.0, 0.0, 11.14]], "sites_fractional": [["O", 0.2102, 0.5367, 0.4537], ["Sc", 0.0395, 0.1922, 0.3084], ["Sc", 0.2383, 0.5771, 0.2764], ["Zr", 0.1237, 0.7754, 0.691], ["Sc", 0.4733, 0.1116, 0.9962], ["Sc", 0.9358, 0.5084, 0.7585], ["O", 0.716, 0.7106, 0.1654], ["O", 0.5727, 0.8727, 0.6866], ["O", 0.4934, 0.7917, 0.2105], ["O", 0.3353, 0.1997, 0.9161], ["O", 0.9569, 0.1019, 0.472], ["O", 0.4307, 0.997, 0.8144], ["Zr", 0.0378, 0.2249, 0.8806], ["Zr", 0.7757, 0.1387, 0.0788], ["O", 0.8019, 0.9545, 0.0759], ["Zr", 0.4824, 0.8113, 0.8348], ["Sc", 0.8265, 0.0141, 0.3605], ["Sc", 0.838, 0.6707, 0.3082], ["Sc", 0.6237, 0.8511, 0.4952], ["Sc", 0.2813, 0.322, 0.0596], ["O", 0.8981, 0.8481, 0.3031], ["O", 0.4379, 0.191, 0.6455], ["O", 0.3217, 0.4409, 0.9214], ["O", 0.2435, 0.7633, 0.3023], ["O", 0.9546, 0.5366, 0.9548], ["Sc", 0.5911, 0.3952, 0.0195], ["Sc", 0.4144, 0.0098, 0.6217], ["O", 0.4509, 0.7765, 0.475], ["O", 0.1299, 0.6018, 0.1193], ["Zr", 0.8902, 0.0072, 0.6367], ["O", 0.6033, 0.0678, 0.1281], ["O", 0.6865, 0.6877, 0.4125], ["Zr", 0.0297, 0.543, 0.4826], ["O", 0.177, 0.2852, 0.7546], ["O", 0.3462, 0.4715, 0.6807], ["Sc", 0.1366, 0.0132, 0.509], ["O", 0.9018, 0.7595, 0.9814], ["Sc", 0.4677, 0.3944, 0.2644], ["Sc", 0.7248, 0.2705, 0.7762], ["O", 0.1205, 0.0679, 0.9603], ["O", 0.7287, 0.3136, 0.1178], ["O", 0.7779, 0.5511, 0.6907], ["O", 0.7833, 0.9283, 0.5194], ["Sc", 0.7969, 0.3801, 0.2799], ["Sc", 0.6706, 0.9967, 0.8062], ["O", 0.5482, 0.3539, 0.8326], ["O", 0.1656, 0.2013, 0.4631], ["O", 0.6925, 0.5156, 0.9251], ["O", 0.8964, 0.1295, 0.9481], ["Sc", 0.3098, 0.1567, 0.3576], ["O", 0.9982, 0.4123, 0.604], ["O", 0.8969, 0.3308, 0.8102], ["O", 0.0835, 0.8565, 0.8487], ["O", 0.8929, 0.1292, 0.2225], ["O", 0.6389, 0.4432, 0.351], ["O", 0.5399, 0.5105, 0.1409], ["O", 0.3417, 0.9848, 0.0272], ["Sc", 0.5627, 0.0924, 0.3053], ["O", 0.6617, 0.9347, 0.3118], ["Sc", 0.5679, 0.6375, 0.2677], ["Sc", 0.0174, 0.4603, 0.1144], ["O", 0.5456, 0.57, 0.5909], ["O", 0.6672, 0.3516, 0.621], ["O", 0.0152, 0.1238, 0.7099], ["Sc", 0.603, 0.2068, 0.5315], ["O", 0.6009, 0.8749, 0.9485], ["O", 0.0075, 0.6515, 0.6183], ["O", 0.3091, 0.0028, 0.4677], ["O", 0.3865, 0.0322, 0.2526], ["O", 0.2914, 0.4179, 0.2115], ["O", 0.1992, 0.1888, 0.2045], ["Sc", 0.077, 0.2589, 0.609], ["Zr", 0.3837, 0.6062, 0.5278], ["Sc", 0.3792, 0.8686, 0.3377], ["Zr", 0.2457, 0.9681, 0.8681], ["O", 0.3059, 0.7836, 0.8774], ["O", 0.0973, 0.328, 0.0154], ["O", 0.8567, 0.5131, 0.4185], ["O", 0.4868, 0.6329, 0.827], ["O", 0.124, 0.6194, 0.8149], ["O", 0.2852, 0.7018, 0.6503], ["O", 0.7241, 0.1197, 0.675], ["O", 0.9902, 0.3586, 0.2773], ["O", 0.6499, 0.146, 0.9111], ["Sc", 0.067, 0.6966, 0.9731], ["Sc", 0.9437, 0.9369, 0.9578], ["Sc", 0.7007, 0.5165, 0.5127], ["Zr", 0.6449, 0.8753, 0.1348], ["O", 0.4631, 0.2764, 0.1018], ["O", 0.0927, 0.8704, 0.0925], ["O", 0.7077, 0.177, 0.3804], ["O", 0.4658, 0.2431, 0.3774], ["O", 0.853, 0.527, 0.1768], ["O", 0.0279, 0.8899, 0.5824], ["Sc", 0.208, 0.0242, 0.1347], ["Sc", 0.6112, 0.5158, 0.7593], ["O", 0.5428, 0.0266, 0.4911], ["O", 0.8371, 0.9383, 0.7973], ["Sc", 0.8019, 0.6142, 0.0228], ["Zr", 0.3672, 0.3059, 0.7712], ["Zr", 0.3048, 0.584, 0.817], ["Zr", 0.0708, 0.8206, 0.2624], ["O", 0.4174, 0.5632, 0.3484], ["O", 0.2344, 0.9564, 0.6813], ["O", 0.1228, 0.9889, 0.3155], ["O", 0.027, 0.6523, 0.3312]]}, "structure_after_r2scan": {"lattice_angstrom": [[11.252, -0.081, -0.194], [-0.081, 11.09, -0.174], [-0.194, -0.174, 10.88]], "sites_fractional": [["O", 0.2192, 0.551, 0.4376], ["Sc", 0.0486, 0.204, 0.3165], ["Sc", 0.257, 0.5879, 0.2617], ["Zr", 0.1307, 0.7672, 0.6831], ["Sc", 0.4635, 0.1055, 0.9921], ["Sc", 0.9506, 0.5121, 0.7324], ["O", 0.7149, 0.7031, 0.1484], ["O", 0.5724, 0.8832, 0.6863], ["O", 0.5008, 0.7972, 0.2104], ["O", 0.3055, 0.184, 0.9068], ["O", 0.9514, 0.1136, 0.4953], ["O", 0.4278, 0.9957, 0.8229], ["Zr", 0.0486, 0.2198, 0.8827], ["Zr", 0.7696, 0.1457, 0.0783], ["O", 0.8064, 0.9648, 0.0741], ["Zr", 0.4785, 0.8067, 0.8285], ["Sc", 0.8273, 0.028, 0.3674], ["Sc", 0.8369, 0.6752, 0.2965], ["Sc", 0.6252, 0.8596, 0.4909], ["Sc", 0.2777, 0.3199, 0.0621], ["O", 0.8911, 0.8545, 0.2992], ["O", 0.4275, 0.1849, 0.6414], ["O", 0.3054, 0.4374, 0.924], ["O", 0.2425, 0.7767, 0.2987], ["O", 0.9598, 0.5285, 0.9448], ["Sc", 0.5803, 0.3754, 0.0121], ["Sc", 0.4153, 0.002, 0.6238], ["O", 0.4508, 0.783, 0.4822], ["O", 0.1435, 0.5941, 0.1079], ["Zr", 0.8967, 0.9967, 0.6484], ["O", 0.5978, 0.0627, 0.1239], ["O", 0.6873, 0.6969, 0.4072], ["Zr", 0.0383, 0.5277, 0.4479], ["O", 0.1606, 0.2993, 0.751], ["O", 0.3428, 0.4705, 0.6749], ["Sc", 0.1378, 0.0218, 0.5305], ["O", 0.9026, 0.7469, 0.9833], ["Sc", 0.4747, 0.3938, 0.2651], ["Sc", 0.7586, 0.2722, 0.7991], ["O", 0.1026, 0.0597, 0.9744], ["O", 0.706, 0.3062, 0.1371], ["O", 0.7839, 0.5599, 0.6923], ["O", 0.7866, 0.9295, 0.5208], ["Sc", 0.7945, 0.3785, 0.2869], ["Sc", 0.6717, 0.9996, 0.8106], ["O", 0.5082, 0.3569, 0.8365], ["O", 0.1625, 0.2086, 0.4793], ["O", 0.7137, 0.449, 0.9076], ["O", 0.8773, 0.178, 0.9397], ["Sc", 0.3132, 0.1644, 0.3803], ["O", 0.9881, 0.413, 0.5727], ["O", 0.9276, 0.3207, 0.7688], ["O", 0.0828, 0.8487, 0.8455], ["O", 0.8871, 0.1576, 0.2342], ["O", 0.6421, 0.45, 0.3495], ["O", 0.5369, 0.5046, 0.1273], ["O", 0.3316, 0.9847, 0.0345], ["Sc", 0.5602, 0.0993, 0.3039], ["O", 0.6666, 0.9456, 0.3115], ["Sc", 0.5717, 0.6371, 0.2544], ["Sc", 0.0207, 0.4629, 0.1161], ["O", 0.549, 0.5644, 0.5876], ["O", 0.669, 0.3474, 0.6473], ["O", 0.0432, 0.0975, 0.7195], ["Sc", 0.6068, 0.2049, 0.5474], ["O", 0.6019, 0.8719, 0.9454], ["O", 0.0209, 0.6418, 0.598], ["O", 0.3026, 0.0042, 0.4725], ["O", 0.3815, 0.0408, 0.2614], ["O", 0.2998, 0.4182, 0.2145], ["O", 0.2004, 0.193, 0.2185], ["Sc", 0.0408, 0.2554, 0.6134], ["Zr", 0.3876, 0.6087, 0.5269], ["Sc", 0.383, 0.875, 0.3404], ["Zr", 0.2382, 0.9705, 0.8721], ["O", 0.309, 0.781, 0.8839], ["O", 0.0953, 0.3227, 0.0294], ["O", 0.8532, 0.5268, 0.4083], ["O", 0.4939, 0.627, 0.834], ["O", 0.1276, 0.6148, 0.8064], ["O", 0.2988, 0.7039, 0.6562], ["O", 0.7351, 0.1179, 0.685], ["O", 0.0104, 0.3815, 0.2986], ["O", 0.6418, 0.1562, 0.9158], ["Sc", 0.0703, 0.6893, 0.9694], ["Sc", 0.9455, 0.9208, 0.9659], ["Sc", 0.7093, 0.5419, 0.5129], ["Zr", 0.6511, 0.875, 0.1331], ["O", 0.4545, 0.2664, 0.0993], ["O", 0.0882, 0.8643, 0.1], ["O", 0.7068, 0.1814, 0.3948], ["O", 0.4718, 0.2505, 0.3847], ["O", 0.8513, 0.5152, 0.1635], ["O", 0.0298, 0.8843, 0.5745], ["Sc", 0.2043, 0.0257, 0.1479], ["Sc", 0.6051, 0.4918, 0.7529], ["O", 0.5376, 0.0259, 0.486], ["O", 0.8374, 0.9366, 0.8083], ["Sc", 0.8037, 0.5913, 0.004], ["Zr", 0.3466, 0.3013, 0.7629], ["Zr", 0.3086, 0.5797, 0.8214], ["Zr", 0.0649, 0.8304, 0.2741], ["O", 0.4281, 0.572, 0.3421], ["O", 0.2392, 0.9438, 0.6824], ["O", 0.1071, 0.0045, 0.3253], ["O", 0.0215, 0.6553, 0.3124]]}, "run_times": ["r²SCAN and HSE06 on the channel's crystal in our DFT code (8 atoms): 8 s on 16 vCPUs (Intel Xeon).", "melt, quench and vibrations of the glass with PET-MAD, 6 runs (106 atoms): 1,448 to 1,593 s each on 4 vCPUs (AMD EPYC, Intel Xeon).", "r²SCAN relaxation of the glass in our DFT code, 6 runs (106 atoms): 140 to 406 s each on 16 vCPUs (AMD EPYC, Intel Xeon).", "levels of the glass in our DFT code, once with HSE06 and twice with dielectric-dependent PBE0, 6 runs (106 atoms): 230 to 471 s each on 16 vCPUs (AMD EPYC, Intel Xeon).", "melt and quench of the insulator on the channel with PET-MAD, 10 runs (278 atoms): 584 to 1,831 s each on 16 vCPUs (AMD EPYC, Intel Xeon).", "r²SCAN relaxation of the stack in our DFT code, 10 runs (374 atoms): 157 to 409 s each on 16 vCPUs (AMD EPYC)."]}